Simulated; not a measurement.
{"formula": "CoSbS", "space_group": "Pbca", "property": "relaxed structure and formation energy", "method": {"name": "r²SCAN", "program": "dft", "known_error": "On compounds other than oxides and halides in our tests, it missed measured formation enthalpies by 0.06 eV per atom and volumes by 1.6% on average. Its competing phases and elements may have used any of our builds. Put on one zero, their energies agreed within 0.13 meV per atom in nine of ten, but about one magnetic run in fifty ended in another state."}, "notes": ["A learned potential took the relaxation's first steps, and DFT finished it. No distortion of lower symmetry was looked for, except any that an order of spins or orbitals brings, so the crystal may be unstable against one.", "The values with spin–orbit coupling rest on a further run, with no atom moved. All the others leave it out.", "The hull is built from a list of measured and predicted phases of these elements, in the same method. Most of those were relaxed by a learned potential and then loosely by DFT, which in a few left the potential's cell as it was.", "In our tests the cohesive energies of 22 transition metals missed by 0.4 eV per atom on average, and a compound carries its elements' errors in proportion."], "caution": "Some of these results are doubtful; see the notes after them.", "values": {"formation_energy_eV_per_atom": -0.32, "energy_above_hull_meV_per_atom": 50, "cohesive_energy_eV_per_atom": 3.73, "band_gap_eV": 0.5, "gap_is_direct": false, "least_direct_gap_eV": 0.72, "density_g_per_cm3": 6.99, "volume_Å3_per_atom": 16.84, "magnetic_order": "none", "formation_energy_with_spin_orbit_eV_per_atom": -0.319, "band_gap_with_spin_orbit_eV": 0.51, "least_direct_gap_with_spin_orbit_eV": 0.72, "dimensions_of_bonding": 3, "is_polar": false, "nearest_neighbours_Å": {"Co–S": 2.29, "Co–Sb": 2.5}, "neighbours": {"Co": "3 S (1 at 2.29, 1 at 2.31 and 1 at 2.38 Å) and 3 Sb (1 at 2.50, 1 at 2.52 and 1 at 2.54 Å)", "Sb": "3 Co (1 at 2.50, 1 at 2.52 and 1 at 2.54 Å), 1 S at 2.51 Å and 1 Sb at 3.18 Å [1 more S at 3.21 Å]", "S": "3 Co (1 at 2.29, 1 at 2.31 and 1 at 2.38 Å) and 1 Sb at 2.51 Å"}, "shortest_distances_of_other_pairs_Å": {"Co–Co": 3.89}, "lowest_mixture_of_other_formulas": [{"formula": "Co3S4", "space_group": "Fd-3m", "share_of_atoms": 0.583, "formation_energy_eV_per_atom": -0.541, "structure_is_from": "the Materials Project"}, {"formula": "CoSb3", "space_group": "Im-3", "share_of_atoms": 0.333, "formation_energy_eV_per_atom": -0.142, "structure_is_from": "the Materials Project"}, {"formula": "Sb", "share_of_atoms": 0.083}], "energy_above_that_mixture_meV_per_atom": 43}, "measured": ["Measured: band gap 0.69 eV (thermal gap from high-temperature resistivity, Arrhenius fit of resistivity).", "Measured: band gap 0.69 eV (polycrystal, Arrhenius slope of the intrinsic resistivity above 700 K).", "Measured: band gap 0.5 eV (pararammelsbergite type, thermal gap, from data above 600 K, resistivity vs temperature).", "Measured: density 6.9 g/cm³ (parastibite, orthorhombic).", "Measured: density 6.97 g/cm³ (pararammelsbergite type, 298 K, ordered, X-ray density).", "Measured: density 7.1 g/cm³ (paracostibite, X-ray density from cell).", "Measured: volume 16.90 Å³/atom (diffraction)."], "structure": {"cell": {"a": 5.845, "b": 5.924, "c": 11.669}, "sites": [["Co", "8c", 0.0152, 0.1801, 0.1401], ["Sb", "8c", 0.1297, 0.1916, 0.9305], ["S", "8c", 0.1254, 0.5563, 0.1859]], "relaxed_in": "r²SCAN", "before_relaxation": {"source": "a calculated one from the Materials Project", "space_group": "Pbca", "cell": {"a": 5.86, "b": 5.936, "c": 11.698}, "sites": [["Co", "8c", 0.0166, 0.1783, 0.1411], ["Sb", "8c", 0.1306, 0.193, 0.9303], ["S", "8c", 0.127, 0.5518, 0.1862]]}}, "notes_on_the_results": {"notes": ["With a gap as narrow as this crystal's, r²SCAN can put the wrong valley lowest, as it does in Ge.", "Through its 3 S, Co shares corners with 6 Co (Co–S–Co 113 to 120°). That count leaves out Sb.", "The formation energy is relative to ferromagnetic fcc Co (lower in r²SCAN than its usual form), rhombohedral Sb and orthorhombic S₈.", "The crystal lies 50 meV per atom above another structure of this formula, a measured one (COD 9004094) in space group Pbca too but with its atoms arranged differently. That structure has a formation energy of −0.370 eV per atom and 16.8 Å³ per atom, and is listed with 24 atoms in its primitive cell. On its own mesh of k-points, that structure's gap is 0.7 eV in r²SCAN (a full calculation, which looks between those k-points, may find it up to 1 eV narrower, or closed).", "No moments survive from a start with parallel spins.", "The band gap is indirect, from a point near k = (0, 0.24, 0.33) to a point near k = (0.29, 0, 0). The least direct gap lies at a point near k = (0, 0.05, 0.36). Here k is in the reciprocal axes of the conventional cell.", "In r²SCAN, a gap as narrow as this crystal's is often half the real one, or less."]}, "run_times": {"relaxation_and_ground_state": ["The learned potential PET-OMat, first guess at the structure, which DFT may not use (24 atoms): 10 s on 4 vCPUs (AMD EPYC).", "r²SCAN single point, 2 runs (24 atoms): 18 s (36 k-points) and 41 s (24 k-points, spin-polarised) on 4 vCPUs (AMD EPYC).", "r²SCAN single point, 2 runs (24 atoms): 15 s (100 k-points) and 20 s (128 k-points) on 16 vCPUs (AMD EPYC).", "r²SCAN relaxation (24 atoms, 48 k-points, 6 steps): 12 s on 16 vCPUs (AMD EPYC).", "r²SCAN single point with band energies, 3 runs (24 atoms, 64 k-points): from 10 s (bands at 10 k-points) to 31 s (bands at 94 k-points) on 16 vCPUs (AMD EPYC), summing to 54 s.", "r²SCAN+SOC single point with band energies (24 atoms, 36 k-points, bands at 15 k-points): 37 s on 16 vCPUs (AMD EPYC).", "Together these used 41 vCPU-minutes."]}}